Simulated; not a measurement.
{"formula": "Rb3Sc2Cl9", "space_group": "R-3c", "property": "surface energy and band edges", "of": {"face": "(1 1 -2 0)", "termination": "Rb2Cl2, with RbCl at 0.14 Å beneath it as cut"}, "method": {"name": "r²SCAN+rVV10 on a slab, with HSE06 for the band edges that are marked so", "program": "dft", "known_error": "In our tests on ten faces, ionisation energies were on average 0.4 eV off in HSE06 and 0.8 in r²SCAN, and up to 1.1 and 1.7 too low (MgO), and seven faces' affinities 0.3 and 0.4 eV off on average, and up to 0.9 and 1.2; the surface energy is untested."}, "notes": ["The cut breaks 19.3 Rb–Cl (3.49 to 3.62 Å) bonds per nm², for the two new faces together.", "The slab is bare and stoichiometric. A learned potential (PET-OMat) chose its cut and starting positions, from which r²SCAN+rVV10 relaxed it, with its middle held. A reconstruction may have been missed.", "The remaining notes are on the crystal's structure and ground state.", "The gap of a halide in r²SCAN+rVV10 is typically 25 to 35% too narrow, by our tests."], "values": {"surface_energy_J_per_m2": 0.2, "ionisation_energy_eV": 6.67, "electron_affinity_eV": 2.44, "ionisation_energy_hse06_eV": 7.24, "electron_affinity_hse06_eV": 1.93, "gap_at_face_eV": 4.23, "tensile_surface_stress_averaged_over_directions_N_per_m": 0.0, "outer_atoms_move_out_from_slab_middle_A": {"Cl": -0.01, "Rb": -0.36}}, "structure": {"cell": {"a": 12.278, "c": 17.531}, "sites": [["Rb", "18e", 0.3388, 0, 0.25], ["Sc", "12c", 0, 0, 0.1509], ["Cl", "18e", 0.8431, 0, 0.25], ["Cl", "36f", 0.005, 0.1746, 0.4131]], "relaxed_in": "r²SCAN+rVV10", "starting_structure": "a calculated one from the Materials Cloud three-dimensional crystals database, as copied in the data set Massive Atomic Diversity", "slab": {"atoms": 84, "thickness_A": 18.4, "surface_cell": {"a": 9.19, "b": 13.67, "gamma": 81.7}}}, "ground_state": {"method": "r²SCAN+rVV10", "program": "dft", "energy_above_hull_meV_per_atom": 0, "magnetic_order": "none"}, "run_times": {"this_property": ["The learned potential PET-OMat, first guess at the structure, which DFT may not use (28 atoms): 10 s on 4 vCPUs (AMD EPYC).", "The learned potential PET-OMat, screening and relaxations of candidate slabs, 3 runs (at most 128 atoms): from 93 s (1 face) to 8.8 min (13 faces) on 16 vCPUs (Intel Xeon), summing to 12 min.", "r²SCAN+rVV10 relaxation in a fixed cell, 6 runs (4 k-points, cell with vacuum): from 31 s (56 atoms, 5 steps) to 51 s (84 atoms, 4 steps) on 16 vCPUs, summing to 4.3 min.", "r²SCAN+rVV10 single point, 9 runs (cell with vacuum): from 15 s (56 atoms, 2 k-points) to 50 s (84 atoms, 9 k-points) on 16 vCPUs (AMD EPYC), summing to 4.1 min.", "r²SCAN+rVV10 single point, 3 runs (28 atoms): from 14 s (3×3×3 k-mesh) to 32 s (24 k-points) on 4 vCPUs (AMD EPYC), summing to 78 s.", "r²SCAN+rVV10 single point with band energies, 4 runs: from 7 s (28 atoms, 3×3×3 k-mesh, bands at 1 k-point) to 1.9 min (84 atoms, 6 k-points, bands at 14 k-points, cell with vacuum) on 16 vCPUs (AMD EPYC), summing to 5.0 min.", "r²SCAN+rVV10 single point with band energies (28 atoms, 2×2×2 k-mesh, bands at 1 k-point): 15 s on 4 vCPUs (AMD EPYC).", "HSE06 single point with band energies (28 atoms, 2×2×2 k-mesh, bands at 2 k-points): 34 s on 16 vCPUs (AMD EPYC).", "HSE06 single point, 3 runs (56 atoms, cell with vacuum): from 71 s (2 k-points) to 2.2 min (4 k-points) on 16 vCPUs (AMD EPYC), summing to 4.6 min.", "Together these used 8.3 vCPU-hours.", "These runs were for 3 cuts of its faces together."]}}